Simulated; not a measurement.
{"formula": "Ga2Te3", "space_group": "Cc", "property": "core-level shift in X-ray photoemission", "of": {"line": "Ga 2p", "reference": "gallium, in space group 64"}, "method": {"name": "r²SCAN without spin–orbit coupling, with a core electron taken out of one atom in a supercell of 50 atoms, and the valence electrons relaxed (ΔSCF). Our own script subtracts the reference crystal's result", "program": "VASP 6.6.1, with our DFT code and pydefect 0.10.1 for a charged supercell's images", "known_error": "In our tests on 31 lines of mostly covalent crystals with a gap and no oxygen or halogen, it missed the measured shifts by 0.3 eV on average, usually too high, and by about 0.9 in diamond, AlN and ZnS, while in ionic oxides most shifts were about 1 eV too high."}, "notes": ["The hole leaves the supercell charged. The screening part includes a correction of +0.18 eV for its periodic images, with the electrons' permittivity of 9.6 to 10.5 that our DFT code gives in r²SCAN.", "Counted from the valence band's top, as the known error's measurements of such crystals are too, a shift tells as much of that top as of the atom's charge. Counted from the Fermi level, as most spectra are, the line would lie higher by up to that top's real distance from the conduction band. The top is r²SCAN's, whose error differs between kinds of state, so a small shift between two crystals with unlike tops may be the functional's.", "If the valence band's top is mainly of the p states of Te, spin–orbit coupling would raise it, and the shift with it, by tenths of an eV.", "The sites of Ga are numbered as the structure lists them, and a value without a site is the mean over its atoms.", "A positive shift is a higher binding energy than the reference's. The initial-state part is from the level's depth in the ground state, and the screening part is positive where the hole is screened less well than in the reference. Satellites, vibrations and surfaces are left out.", "The level's depth is from the crystal's own cell, and the screening part from two runs of the supercell with the same settings, with the hole and without. There the hole's atom is a species of its own, and the others may have softer PAW files.", "The reference was calculated at its measured structure.", "The remaining notes are on the crystal's structure and ground state.", "Without spin–orbit coupling, a narrow gap in r²SCAN+rVV10 of a compound of Sb, Te, Hg or Tl can be too wide as well as too narrow.", "With spin–orbit coupling a gap in r²SCAN+rVV10 is usually too narrow, so it needn't be nearer the real one than the gap without."], "structure": {"cell": {"a": 7.231, "b": 12.634, "c": 7.21, "beta": 108.83}, "sites": [["Ga", "4a", 0, 0.0866, 0], ["Ga", "4a", 0.0283, 0.2497, 0.5032], ["Te", "4a", 0.1275, 0.4176, 0.3581], ["Te", "4a", 0.1384, 0.2637, 0.8915], ["Te", "4a", 0.1697, 0.0772, 0.3873]], "relaxed_in": "r²SCAN+rVV10", "starting_structure": "a calculated one from the Materials Project"}, "values": {"binding_energy_from_the_valence_band_top_eV": 1117.22, "binding_energy_shift_eV": 0.82, "initial_state_part_eV": 0.23, "screening_part_eV": 0.6, "binding_energy_from_the_valence_band_top_by_site_eV": {"Ga1": 1117.23, "Ga2": 1117.21}, "binding_energy_shift_by_site_eV": {"Ga1": 0.83, "Ga2": 0.81}, "initial_state_part_by_site_eV": {"Ga1": 0.24, "Ga2": 0.22}, "screening_part_by_site_eV": {"Ga1": 0.6, "Ga2": 0.59}, "counted_from": "the valence band's top", "reference_counted_from": "the Fermi level"}, "ground_state": {"method": "r²SCAN+rVV10", "program": "our DFT code", "energy_above_hull_meV_per_atom": 0, "magnetic_order": "none"}, "run_times": {"this_property": ["Our DFT code, r²SCAN DFPT permittivity and Born charges with their ground state (10 atoms, 5×5×5 k-mesh, 8×8×8 k-mesh for the density and further k-points of its own for the field's response): 3.1 min on 16 vCPUs (AMD EPYC).", "pydefect, image-charge correction: 2 s on 4 vCPUs (AMD EPYC).", "Its runs, timed or not, include those on its reference."]}}